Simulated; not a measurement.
{"material": "amorphous Ti₆₁Al₃₉ oxide", "nominal_atomic_percent": {"Al": 13.9, "O": 64.35, "Ti": 21.75}, "how_its_cells_were_made": "The learned potential PET-MAD-S 1.6 cooled 6 melts of about 101 atoms (starting temperature 2800 to 3400 K) at 61 to 75 K/ps, with its pressure corrected to DFT's, to 45% of their starting temperature, and then to 300 K in a few ps. VASP, in r²SCAN+rVV10 without spin, then relaxed each glass's atoms and volume at 0 K. Springs kept the hot anions from pairing. So fast a quench leaves more disorder than a real glass has, and the composition may really crystallise or unmix.", "cells": 6, "density": {"method": "The volume that VASP's r²SCAN+rVV10 gave after the learned potential's quench.", "known_error": "It was 4% from the measured density (root mean square) in 45 oxide glasses and dense films.", "g_per_cm3": 3.73}, "thermal_conductivity": {"method": "Calculated by the harmonic theory of Allen and Feldman, in r²SCAN+rVV10 without spin, by our plane-wave PAW DFT code. That relaxed each cell's atoms again at its volume, to 0.003 eV/Å, and found its force constants by perturbation theory, at 500 eV and Γ. They were interpolated to 4×4×4 wavevectors, with the long-ranged forces of the Born charges. A mode's diffusivity sums its couplings to the others by the heat flux, and we gave that sum's delta function a Gaussian's standard deviation of 1.3 meV, which is four spacings of the lower half of the modes. The modes have Bose–Einstein statistics, and the structure is frozen at every temperature. Anharmonicity, the long free paths of sound waves, any electrons' heat and a film's interfaces are left out.", "known_error": "It usually reads low, and it failed its check on films. For about 55 bulk oxide glasses at room temperature, it gave a median 0.8 of the measured value, and 0.65 to 1.1 for eight in ten. About a quarter of those were measured as diffusivities, which we multiplied by our own heat capacities. For 19 oxide and nitride films the median was 0.8 too, but that range was 0.5 to 1.6, and it predicted the changes between one laboratory's films no better than assuming none. In–Zn and In–Ga–Zn oxides read 0.45 to 0.75, and no oxide of Hf or Zr could be checked. Other temperatures are nearly unchecked, and the cold values can be much lower still, as Si₃N₄'s was at 100 K.", "numerical_tests": "In tests on three to fourteen oxide cells each, other k-points, a higher cutoff or HSE06 moved the value at 300 K by under 2%. Twice the atoms moved Al₂O₃'s by 2%, and SiO₂'s by −1 ± 8%. VASP's force constants, with our own sum, agreed within 3% in two cells.", "cautions": ["Some of these results are doubtful; see the notes after them."], "at_300_k_w_per_m_k": 1.37, "its_standard_error_over_the_cells": 0.01, "by_cell_at_300_k_w_per_m_k": {"1": 1.39, "2": 1.4, "3": 1.36, "4": 1.38, "5": 1.38, "6": 1.3}, "thermal_diffusivity_at_300_k_mm2_per_s": 0.516, "by_temperature_w_per_m_k": {"100 K": 0.56, "150 K": 0.86, "200 K": 1.08, "250 K": 1.25, "300 K": 1.37, "400 K": 1.52, "500 K": 1.6, "600 K": 1.65}, "notes_on_the_results": {"cautions": ["In cells 3 and 4, some interpolated modes away from Γ are imaginary, and are left out.", "In cells 3 and 6, halving or doubling the Gaussian changes the value at 100 K by 10 to 16%."]}}, "minimum_thermal_conductivity": {"method": "Cahill and Pohl's formula, for comparison, with the speeds of sound from Voigt's averages of VASP's r²SCAN+rVV10 elastic constants. For those a learned potential proposed how the ions follow a strain.", "known_error": "For about 75 oxides and nitrides, the value at 300 K was a median 1.0 times the measured one, and 0.7 to 1.6 for eight in ten. Such cells' Young's moduli average about a fifth under the measured ones, so the speeds are probably a tenth low.", "longitudinal_and_transverse_speeds_km_per_s": [7.18, 3.85], "at_300_k_w_per_m_k": 1.3, "at_high_temperature_w_per_m_k": 1.7}, "thermodynamics": {"method": "Our harmonic sums over the same r²SCAN+rVV10 modes of our DFT code, at constant volume.", "known_error": "They weren't checked against measurements. They leave out anharmonicity, expansion, the glass transition and the configurational entropy.", "heat_capacity_j_per_g_k": {"100 K": 0.228, "150 K": 0.388, "200 K": 0.523, "250 K": 0.628, "300 K": 0.708, "400 K": 0.814, "500 K": 0.877, "600 K": 0.915}, "vibrational_entropy_at_300_k_j_per_k_and_mole_of_atoms": 15.3, "zero_point_energy_mev_per_atom": 80.8}, "vibrations": {"method": "Our sums over the same harmonic r²SCAN+rVV10 modes and Allen–Feldman diffusivities of our DFT code, with the cells pooled. A participation ratio is 1 where all atoms share a mode's energy equally.", "known_error": "They weren't checked against measurements. In four cells of various glasses, VASP's wavenumbers agreed within about 5 cm⁻¹ (root mean square). So small a cell describes the lowest band poorly, and overstates a localised mode's participation ratio.", "columns": ["per cent of the modes", "their mean diffusivity in mm²/s", "per cent of the conductivity at 300 K", "their mean participation ratio at Γ", "per cent of the infrared intensity at Γ, by the Born charges of every cell"], "by_wavenumber_per_cm": {"0 to 100": [3.3, 1.137, 10.3, 0.33, 0.7], "100 to 200": [13.2, 0.641, 22.6, 0.44, 4.1], "200 to 300": [16.8, 0.562, 23.3, 0.48, 11.5], "300 to 400": [15.9, 0.502, 17.7, 0.5, 17.6], "400 to 500": [13.8, 0.42, 11.2, 0.45, 19.5], "500 to 600": [12.5, 0.356, 7.2, 0.41, 18.4], "600 to 700": [9.4, 0.296, 3.7, 0.35, 13.2], "700 to 800": [7.1, 0.312, 2.3, 0.28, 8.4], "800 to 900": [5.6, 0.297, 1.4, 0.22, 3.9], "900 to 1000": [2.2, 0.215, 0.3, 0.09, 2.5], "1000 to 1100": [0.1, 0.06, 0.0, 0.02, 0.1]}}, "dielectric_response": {"method": "Perturbation theory in r²SCAN+rVV10 by our DFT code, on a shifted 2×2×2 mesh, with the ions' part from the harmonic modes at Γ. One soft mode can dominate that part in a cell, so these are medians over every cell.", "known_error": "These weren't themselves checked against measurements. In 356 oxide cells both constants were a median 2% above those of a method in VASP, whose static constant erred by about 25% against measured oxides. That one was 1.6 to 1.8 times too high for five of nine films with much La or Zr, and only 0.4 to 0.6 of the four highest measured constants, those of Nb₂O₅, SrTa₂O₆, LaLuO₃ and a bismuth borate.", "electronic_dielectric_constant": 4.63, "static_dielectric_constant": 22.6, "mean_born_charges_e": {"Al": 3.26, "O": -2.36, "Ti": 4.89}}, "run_times": ["r²SCAN+rVV10 relaxation, perturbation theory with a field and Allen–Feldman sums in our DFT code, 6 runs (101 atoms): 286 to 540 s each on 16 vCPUs (AMD EPYC)."]}